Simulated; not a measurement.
{"formula": "Rh2FeSn", "space_group": "I4/mmm", "property": "relaxed structure and ground state", "method": {"name": "r²SCAN+D4", "program": "dft", "in_general": "The crystal is relaxed with density functional theory in a plane-wave PAW code, using r²SCAN+D4, with spin. That is r²SCAN, a meta-GGA functional, with the D4 correction for dispersion forces. DFT starts from a learned potential's guess (PET-MAD or PET-OMat) where that lies near the starting structure, and from the starting structure too where the guess goes far. A few collinear magnetic orders are tried wherever a moment survives, and the relaxation keeps the starting symmetry unless such an order lowers it. All this is at 0 K, for perfectly ordered crystals, without zero-point energy, spin–orbit coupling or a Hubbard U. D4 adds an attraction between pairs of atoms, whose strength goes by their elements, their numbers of neighbours and their estimated charges, and a term for triples. For many elements the pairs' strength can change abruptly with the number of neighbours, which put steps of up to 40 meV per atom in the energies of their measured crystals as we scaled the cells. Such steps turned up with Be, Na, Mg, K, Ca, Cr, Mn, Fe, Co, Ni, Rb, Sr, Tc, Ru, Pd, In, Sn, Cs, Ba, Eu, Re, Os, Tl and Pb, though seldom with some of them. Smaller ones, of up to about 7 meV per atom, also turned up with some of the other elements, most often Mo and W.", "caveats": ["Grey tin, the reference for Sn, really lies about 0.02 eV per atom below white tin, the metal (Mehl et al., arXiv:2010.07168), and r²SCAN makes that 0.13. So a metal's formation energy can be about 0.1 eV too high for each Sn atom, as our fit to measured intermetallics also finds, with a wide scatter. That changes its energy above competing phases only as far as elemental Sn is one of those competing phases.", "In our tests, without D4, r²SCAN made most magnetic metals' net moments too large, a few by over half. A weak moment can be several times too large, and even a large one may not be real.", "r²SCAN puts the magnetic metals Cr, Fe and Co too low in energy beside many of their compounds, so one that has been made can seem unstable, most of all where that element is among its competing phases. In our tests, the formation energies of CoSb, Co₂P, Zr₂Co, HfCo₂, FeGe, FeSi and Cr₃Si lay about 0.1 to 0.2 eV per atom above measured ones, but those of Pt's alloys with Cr or Fe (CrPt₃, FePt, FePt₃ and Fe₃Pt) lay about as far below."]}, "notes": ["r²SCAN puts the magnetic metals Cr, Fe and Co too low in energy beside many of their compounds, so one that has been made can seem unstable, most of all where that element is among its competing phases. In our tests, the formation energies of CoSb, Co₂P, Zr₂Co, HfCo₂, FeGe, FeSi and Cr₃Si lay about 0.1 to 0.2 eV per atom above measured ones, but those of Pt's alloys with Cr or Fe (CrPt₃, FePt, FePt₃ and Fe₃Pt) lay about as far below. Grey tin, the reference for Sn, really lies about 0.02 eV per atom below white tin, the metal (Mehl et al., arXiv:2010.07168), and r²SCAN makes that 0.13. So a metal's formation energy can be about 0.1 eV too high for each Sn atom, as our fit to measured intermetallics also finds, with a wide scatter. That changes its energy above competing phases only as far as elemental Sn is one of those competing phases.", "In our tests, without D4, r²SCAN made most magnetic metals' net moments too large, a few by over half. A weak moment can be several times too large, and even a large one may not be real.", "The dispersion term of r²SCAN+D4 can change abruptly with an atom's number of neighbours. As we scaled measured crystals' cells, this put steps of up to 39 meV per atom in the energies of some with Fe, and of up to 7 meV per atom in the energies of some with Sn. We didn't check this crystal or its elements' references for such a step. One could make its cell and energy wrong."], "structure": {"cell": {"a": 4.12, "c": 6.974}, "sites": [["Rh", "4d", 0, 0.5, 0.25], ["Fe", "2a", 0, 0, 0], ["Sn", "2b", 0, 0, 0.5]], "relaxed_in": "r²SCAN+D4", "starting_structure": "a calculated one from the Materials Project", "before_relaxation": {"space_group": "I4/mmm", "cell": {"a": 4.131, "c": 7.022}, "sites": [["Rh", "4d", 0, 0.5, 0.25], ["Fe", "2a", 0, 0, 0], ["Sn", "2b", 0, 0, 0.5]]}}, "values": {"volume_Å3_per_atom": 14.79, "density_g_per_cm3": 10.67, "formation_energy_eV_per_atom": -0.394, "band_gap_eV": 0.0, "magnetic_order": "ferromagnetic", "net_spin_moment_μB_per_formula_unit": 4.11, "largest_atomic_spin_moment_μB": 3.37}, "notes_on_the_results": {"notes": ["Relaxed Rh₂FeSn: space group I4/mmm, 4 atoms in the primitive cell, 14.79 Å³ per atom, 10.67 g/cm³", "Neighbours: Rh has 4 Fe at 2.70 Å, 4 Sn at 2.70 Å and 4 Rh at 2.91 Å [cuboctahedron]. Fe has 8 Rh at 2.70 Å and 4 Sn at 2.91 Å [cuboctahedron]. Sn has 8 Rh at 2.70 Å and 4 Fe at 2.91 Å [cuboctahedron].", "Formation energy: −0.394 eV per atom, from fcc Rh (space group Fm-3m), ferromagnetic bcc Fe (space group Im-3m) and grey Sn (space group Fd-3m).", "Magnetism: ferromagnetic, with a net moment of 4.11 μB per formula unit (μ₀M = 0.810 T). The moments within atomic spheres, whose radii are about 0.4 of each atom's shortest bond and so grow with it, are Rh 0.43, Fe 3.37 μB.", "This is the lowest state found from ten collinear starts. On the structure relaxed from parallel spins, rougher runs with fewer k-points give the states these energies in meV per Fe, by the share of Fe–Fe pairs that are opposed: parallel, 0; none at 4.12 Å, half at 4.55 Å and all at 6.98 Å, +61; half at 4.12 Å, 1/4 at 4.55 Å and none at 6.98 Å, +84; all at 4.12 Å, half at 4.55 Å and all at 6.98 Å, +104. With each relaxed and with the full k-points, the best other state of short period (all at 4.12 Å, half at 4.55 Å and none at 6.98 Å) lies 127 meV per Fe higher. An order that turns over less often, as with two layers up and two down, or unevenly, as with one spin in four, lies closer to parallel spins, at +59 meV per Fe with the full k-points, but isn't counted as the best other state. At least one more order whose period is longer than the shortest in its direction lies closer too, and isn't counted either. The list leaves out further states, from +132 up.", "Band gap (r²SCAN+D4): none, so it is a metal. The density of states at the Fermi level, averaged over about 0.1 eV, is 0.26 per eV per atom. Its spin polarisation is 8%, in favour of the minority spin."]}, "run_times": {"this_calculation": ["r²SCAN+D4 single point, 10 runs: from 6 s (4 atoms, 144 k-points, spin-polarised) to 29 s (16 atoms, 144 k-points, spin-polarised, light settings) on 4 vCPUs, summing to 2.2 min.", "r²SCAN+D4 single point, 5 runs (spin-polarised): from 13 s (16 atoms, 144 k-points, light settings) to 22 s (16 atoms, 392 k-points) on 16 vCPUs, summing to 85 s.", "r²SCAN+D4 relaxation (4 atoms, 600 k-points, spin-polarised, 5 steps): 13 s on 4 vCPUs (AMD EPYC).", "r²SCAN+D4 relaxation, 6 runs (spin-polarised): from 10 s (8 atoms, 320 k-points, 5 steps) to 24 s (8 atoms, 800 k-points, 4 steps) on 16 vCPUs, summing to 97 s.", "r²SCAN+D4 single point (4 atoms, 600 k-points, spin-polarised, light settings): 16 s on 4 vCPUs (AMD EPYC).", "r²SCAN+D4 single point with band energies (4 atoms, 3,888 k-points, bands at 301 k-points, spin-polarised): 14 s on 16 vCPUs (AMD EPYC).", "Together these used 63 vCPU-minutes."]}}